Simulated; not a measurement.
{"formula": "Ba4In2O7", "space_group": "Cmcm", "property": "surface energy and band edges", "of": {"face": "(1 1 0)", "terminations": ["half a plane of InO2, with BaO at 0.46 Å beneath it as cut", "half a plane of InO2, with Ba at 0.34 Å, O at 0.45 Å and Ba at 1.08 Å beneath it as cut"]}, "method": {"name": "r²SCAN+rVV10 on a slab", "program": "dft"}, "notes": ["The cut leaves half of one plane on each side, and a face that ends in a whole plane can have very different values.", "The cut breaks 16.6 Ba–O (2.63 to 3.06 Å) and 5.9 In–O (2.09 to 2.26 Å) bonds per nm², for the two new faces together.", "The slab's two sides differ, so its energy and stress are their means, and any pair of numbers is in the order of the terminations.", "The slab is bare and stoichiometric. A learned potential (PET-OMat) chose its cut.", "The remaining notes are on the crystal's structure and ground state.", "The gap of an oxide of Zn, Cd, In or tetravalent Sn in r²SCAN+rVV10 is often half the real one."], "caution": "Some of these results are doubtful; see the notes after them.", "values": {"mean_surface_energy_J_per_m2": null, "ionisation_energy_eV": null, "electron_affinity_eV": null}, "structure": {"cell": {"a": 5.9, "b": 27.827, "c": 5.913}, "sites": [["Ba", "4c", 0, 0.0483, 0.25], ["Ba", "4c", 0, 0.1857, 0.25], ["Ba", "4c", 0, 0.3135, 0.25], ["Ba", "4c", 0, 0.4473, 0.25], ["In", "4c", 0, 0.611, 0.25], ["In", "4c", 0, 0.8754, 0.25], ["O", "4c", 0, 0.5369, 0.25], ["O", "4c", 0, 0.7941, 0.25], ["O", "4c", 0, 0.9545, 0.25], ["O", "16h", 0.2429, 0.3714, 0.5068]], "relaxed_in": "r²SCAN+rVV10", "starting_structure": "a calculated one from the Alexandria database", "slab": {"atoms": 156, "thickness_A": 17.3, "surface_cell": {"a": 11.83, "b": 14.22, "gamma": 90.0}}}, "ground_state": {"method": "r²SCAN+rVV10", "program": "dft", "energy_above_hull_meV_per_atom": 89, "magnetic_order": "none"}, "notes_on_the_results": {"notes": ["As cut, the slab has an electric field inside, from a polar cut or from charge that passes between its sides, and it wasn't relaxed. Another termination of this face needn't have one. Such a field tilts a slab's levels, and makes its energy depend on its thickness. So its figures are unreliable, and none is given as a value.", "The remaining notes are on the crystal's structure and ground state.", "Learned potentials relaxed some other structures of this formula and put them higher, and DFT didn't calculate them, so one may still be lower."], "on_the_method": {"known_error": "None applies, since it gives no value."}}, "run_times": {"this_property": ["The learned potential PET-OMat, first guess at the structure, which DFT may not use (26 atoms): 9 s on 4 vCPUs (AMD EPYC).", "The learned potential PET-OMat, screening and relaxations of candidate slabs, 5 runs: from 3.1 min (at most 200 atoms, 1 face) to 13 min (at most 128 atoms, 14 faces) on 16 vCPUs (AMD EPYC), summing to 37 min.", "r²SCAN+rVV10 relaxation in a fixed cell, 8 runs (cell with vacuum): from 64 s (104 atoms, 2 k-points, 7 steps) to 10 min (104 atoms, 4 k-points, 28 steps) on 16 vCPUs (AMD EPYC), summing to 35 min.", "r²SCAN+rVV10 single point, 19 runs: from 19 s (52 atoms, 20 k-points) to 15 min (156 atoms, 20 k-points, cell with vacuum) on 16 vCPUs (AMD EPYC), summing to 45 min.", "r²SCAN+rVV10 single point (26 atoms, 40 k-points): 32 s on 4 vCPUs (AMD EPYC).", "r²SCAN+rVV10 single point with band energies, 4 runs (156 atoms, cell with vacuum): from 4.7 min (6 k-points, bands at 14 k-points) to 10 min (4 k-points, bands at 14 k-points) on 16 vCPUs (AMD EPYC), summing to 28 min.", "r²SCAN+rVV10 single point with band energies, 2 runs (26 atoms, bands at 1 k-point): 22 s (20 k-points) and 23 s (36 k-points) on 4 vCPUs (AMD EPYC).", "HSE06 single point with band energies (26 atoms, 36 k-points, bands at 2 k-points): 36 s on 32 vCPUs (AMD EPYC).", "HSE06 single point, 2 runs (104 atoms, cell with vacuum): 3.4 min (2 k-points) and 6.7 min (4 k-points) on 16 vCPUs (AMD EPYC).", "Together these used 42 vCPU-hours.", "These runs were for 6 cuts of its faces together."]}}